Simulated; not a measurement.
{"formula": "Rb2Yb2SbP", "space_group": "P4mm", "property": "spin–orbit splittings at the band edges", "method": {"name": "r²SCAN with spin–orbit coupling", "program": "dft", "known_error": "In our tests on 11 semiconductors with no atom heavier than tellurium, r²SCAN's split-off energies were typically 5% under the measured ones (in Carrier and Wei, arXiv:cond-mat/0403409), while its gaps are usually too narrow, and its spin splittings have had only one test against measurement (Sakano et al., arXiv:1205.3005)."}, "notes": ["The bands, and so the gap, were made self-consistent with spin–orbit coupling, with no atom moved.", "The remaining notes are on the crystal's structure and ground state.", "r²SCAN binds trivalent Yb too weakly, by about 0.6 eV for each Yb atom beyond its usual error, and divalent YbCl₂ by 0.4, in our tests against measurement.", "r²SCAN puts ytterbium's filled 4f states too high, so the real gap may be much wider than r²SCAN's.", "With spin–orbit coupling a gap in r²SCAN+rVV10 is usually too narrow, so it needn't be nearer the real one than the gap without."], "values": {"r²SCAN_gap_without_the_coupling_eV": 0.22, "r²SCAN_gap_with_the_coupling_eV": 0.0}, "structure": {"cell": {"a": 5.086, "c": 8.225}, "sites": [["Rb", "1a", 0, 0, 0], ["Rb", "1b", 0.5, 0.5, 0.2578], ["Yb", "2c", 0.5, 0, 0.6508], ["Sb", "1a", 0, 0, 0.4344], ["P", "1b", 0.5, 0.5, 0.809]], "relaxed_in": "r²SCAN+rVV10", "starting_structure": "a calculated one from the Open Quantum Materials Database"}, "ground_state": {"method": "r²SCAN+rVV10", "program": "dft", "energy_above_hull_meV_per_atom": 103, "magnetic_order": "none"}, "notes_on_the_results": {"notes": ["With the coupling any gap is under 0.05 eV in this functional, so there are no band edges to tell of.", "The remaining notes are on the crystal's structure and ground state.", "Spin–orbit coupling takes the ground state's density of states at the Fermi level from 0.00 to 10.20 per eV per atom."]}, "run_times": {"this_property": ["r²SCAN single point, 2 runs (6 atoms): 12 s (75 k-points) and 14 s (192 k-points) on 4 vCPUs (Intel Xeon).", "r²SCAN single point with band energies, 2 runs (6 atoms, 100 k-points): 17 s (bands at 28 k-points) and 18 s (bands at 65 k-points) on 4 vCPUs (Intel Xeon).", "r²SCAN+SOC single point with band energies (6 atoms, 64 k-points, with a search for the band edges over many further k-points): 36 s on 16 vCPUs (Intel Xeon).", "Together these used 14 vCPU-minutes."]}}